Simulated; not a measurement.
{"formula": "NbRhPt4", "space_group": "Cmmm", "property": "surface energy and work function", "of": {"face": "(1 1 0)", "termination": "half a plane of Rh, with Pt at 0.59 Å beneath it as cut"}, "method": {"name": "r²SCAN on a slab", "program": "dft", "known_error": "In our r²SCAN tests, work functions were 0.2 eV too low on average and up to 0.7 (37 faces of 16 crystals), and five elements' mean surface energies within 21% of measurement; compounds' are untested."}, "notes": ["The surface stress is rough: in our test on one face of a metal, it went from 0.8 to 1.9 N/m with the mesh and the thickness.", "The cut leaves half of one plane on each side, and a face that ends in a whole plane can have very different values.", "The cut breaks 24.3 Pt–Pt (2.78 to 2.93 Å), 16.2 Rh–Pt (2.73 to 2.76 Å), 8.1 Nb–Pt (2.71 Å) and 8.1 Nb–Rh (2.78 Å) bonds per nm², for the two new faces together.", "The slab is bare and stoichiometric. A learned potential (PET-OMat) chose its cut and starting positions, from which r²SCAN relaxed it. A reconstruction may have been missed, and no other thickness was tried.", "The values leave out spin–orbit coupling."], "caution": "Some of these results are doubtful; see the notes after them.", "structure": {"cell": {"a": 3.908, "b": 11.898, "c": 3.942}, "sites": [["Nb", "2a", 0, 0, 0], ["Rh", "2c", 0.5, 0, 0.5], ["Pt", "4i", 0, 0.3416, 0], ["Pt", "4j", 0, 0.1638, 0.5]], "relaxed_in": "r²SCAN", "starting_structure": "a guess, made by putting other elements into another crystal's structure, and relaxing or resizing it with learned potentials", "slab": {"atoms": 36, "thickness_A": 11.1, "surface_cell": {"a": 3.94, "b": 12.52, "gamma": 90.0}}}, "values": {"surface_energy_J_per_m2": 2.42, "work_function_eV": 5.0, "tensile_surface_stress_averaged_over_directions_N_per_m": 2.7, "outer_atoms_move_out_from_slab_middle_A": {"Rh": -0.25}}, "ground_state": {"method": "r²SCAN", "program": "dft", "energy_above_hull_meV_per_atom": 0, "magnetic_order": "ferromagnetic", "kind_of_order_is_decided_in_this_method": false}, "notes_on_the_results": {"notes": ["The slab loses the crystal's weak moments, of up to 0.21 μB, so its energy is counted from the crystal without them. A run can lose moments even where they would lower its energy, so a slab with moments may be lower.", "Another cut of this face gives 2.46 J/m², as the mean of its two sides.", "The remaining notes are on the crystal's structure and ground state.", "The magnetic order is undecided, since the lowest states are too close to rank with confidence. DFT often gives a metal weak moments that the real one lacks, so this one's may not be real.", "The moments vanish in a run with spin–orbit coupling, so the magnetic order that is given may exist only without it."]}, "run_times": {"this_property": ["The learned potential PET-OMat, first guess at the structure, which DFT may not use (6 atoms): 7 s on 4 vCPUs (Intel Xeon).", "The learned potential PET-OMat, screening and relaxations of candidate slabs, 3 runs (at most 96 atoms): from 28 s (1 face) to 94 s (13 faces) on 16 vCPUs, summing to 2.5 min.", "r²SCAN relaxation in a fixed cell, 7 runs (spin-polarised, cell with vacuum): from 30 s (12 atoms, 100 k-points, 5 steps) to 5.1 min (36 atoms, 30 k-points, 6 steps) on 16 vCPUs, summing to 13 min.", "r²SCAN single point, 2 runs: 94 s (6 atoms, 2,156 k-points) and 95 s (12 atoms, 196 k-points, cell with vacuum) on 4 vCPUs (Intel Xeon).", "r²SCAN single point, 12 runs: from 20 s (6 atoms, 3,332 k-points, spin-polarised) to 81 s (18 atoms, 196 k-points, spin-polarised, cell with vacuum) on 16 vCPUs, summing to 8.0 min.", "Together these used 6.5 vCPU-hours.", "These runs were for 4 cuts of its faces together."]}}